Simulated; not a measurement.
{"formula": "YCrW2O8", "space_group": "P2/c", "property": "lattice thermal conductivity", "of": {"temperature_K": 300}, "method": {"name": "the phonons' Boltzmann equation with three-phonon, four-phonon and isotope scattering but none by spins, and wave-like tunnelling between branches, on forces from r²SCAN+U", "program": "The DFT code, phono3py 4.13 and FourPhonon 1.3, with our own scripts for the force constants", "known_error": "Our test against measurement left out runs that failed such a check."}, "notes": ["Cr and W are ordered here on sites with like surroundings, over which a real sample may mix them at random. The conductivity is the ordered model's. Scattering by disorder is left out, so the disordered alloy's may be several times lower, above all where it mixes unlike masses.", "The forces are those of the ferromagnetic state that was calculated, at 0 K. Heat that the spins carry is left out, and so is their scattering of phonons. That scattering would lower the lattice's part, above all where the spins are disordered. In our test at 300 K, MnF₂, MnO and MnTe, and NiO and Fe₂O₃ with a U, came out at 0.7 to 1.4 times their measured conductivities, but Cr₂O₃ at 3.4 times.", "Wavevectors q are in the reciprocal axes of the conventional cell.", "The values leave out spin–orbit coupling.", "The remaining notes are on the crystal's structure and ground state.", "The gap in r²SCAN+U may be too narrow, but a U on Mo or W can also open a gap in a crystal that is really a metal.", "The magnetic orders were compared without spin–orbit coupling, which is strong on W, and can change which is lowest.", "r²SCAN+U can choose the wrong magnetic order, or give one to a crystal that really has none."], "caution": "Some of these results are doubtful; see the notes after them.", "values": {"conductivity_W_per_m_K": null}, "structure": {"cell": {"a": 5.201, "b": 5.598, "c": 10.793, "beta": 116.23}, "sites": [["Y", "2e", 0, 0.1704, 0.25], ["Cr", "2f", 0.5, 0.8261, 0.25], ["W", "4g", 0.2441, 0.3333, 0.9965], ["O", "4g", 0.1765, 0.3992, 0.616], ["O", "4g", 0.2555, 0.1082, 0.1252], ["O", "4g", 0.2773, 0.1474, 0.8565], ["O", "4g", 0.3288, 0.3802, 0.4083]], "relaxed_in": "r²SCAN+U (U = 1 eV on Cr and 3 eV on W)", "starting_structure": "a calculated one from the Materials Project"}, "ground_state": {"method": "r²SCAN+U", "program": "dft", "energy_above_hull_meV_per_atom": 82, "magnetic_order": "ferromagnetic"}, "notes_on_the_results": {"notes": ["Those differ slightly, which adds to the error of any difference between the runs, and can by itself fail a check.", "The conductivity isn't settled, since the fitted force constants miss the cubic forces by 29.1%, where the limit is 25%. That is a failure of the fit, which in a magnet or a metal can come of the electrons changing their state as the atoms move.", "The solution itself came to 6.27 W/(m K), as a mean over directions. That and the figures below may be far off, and count as no values. The force constants were fitted to the forces in 70 randomly displaced supercells, with Born charges found by perturbation theory with PBEsol+U, on the crystal as relaxed in that, with a U of 2.8 eV on Cr and 6.2 eV on W.", "By direction, the solution came to 7.81 W/(m K) along a, 5.32 along b and 6.04 along c, and its principal values are 5.32, 5.68 and 7.81. The lowest lies along b.", "The heat capacity is 2.67 MJ/(m³ K). In displacements as large as classical thermal motion's, the cubic forces are 16% of the harmonic ones. The strongest bonds set that figure, which says little of a loosely held atom. Over all the modes, most of which carry little heat, the phonons' widths are on average 1.6% of their frequencies. Four-phonon collisions make 4% of the scattering of those that carry the heat.", "Half of the heat is carried by phonons below 60 cm⁻¹, and nine tenths below 190, in a spectrum that reaches 799. Half is carried by free paths of over 38 nm, in modes that hold 0.86% of the heat capacity. Half is carried by phonons that are faster than 2.7 km/s, and half by those that live longer than 11 ps. These medians follow whichever modes still carry the heat, so more scattering can raise them.", "By frequency, in steps of 50 cm⁻¹ from zero, the shares of the heat are 40, 35, 11, 5, 3, 2 and 2%, with 3% above 350. By branch, counted from the lowest at each wavevector, the first 6 carry 23, 25, 19, 4, 4 and 2%, and the other 66 together 23%.", "These are the 8 modes with the largest shares of the heat on this mesh of 315 wavevectors, each with its number of equivalent wavevectors, its frequency, speed and lifetime, and their joint share: branch 3 at q = (0, 0, 1/5), ×2, 41 cm⁻¹, 5.9 km/s, 41 ps, 3.5%; branch 2 at q = (1/9, 0, −1/5), ×2, 24 cm⁻¹, 3.4 km/s, 90 ps, 2.9%; branch 2 at q = (1/9, 0, 0), ×2, 25 cm⁻¹, 3.5 km/s, 66 ps, 2.2%; branch 2 at q = (0, 1/7, 1/5), ×4, 33 cm⁻¹, 3.3 km/s, 36 ps, 2.1%; branch 3 at q = (1/9, 0, −1/5), ×2, 50 cm⁻¹, 5.9 km/s, 22 ps, 2.1%; branch 3 at q = (1/9, 0, 0), ×2, 48 cm⁻¹, 5.7 km/s, 23 ps, 2.1%; branch 1 at q = (0, 1/7, 1/5), ×4, 24 cm⁻¹, 2.9 km/s, 40 ps, 1.8%; branch 2 at q = (1/9, 1/7, −1/5), ×4, 40 cm⁻¹, 3.6 km/s, 27 ps, 1.8%. The modes nearest Γ also stand for the longer waves that the mesh misses, so their shares, and those of the lowest frequencies, depend on the mesh.", "It would be 4% higher without four-phonon scattering, the same with one isotope of each element, and the same by relaxation times, which treat every collision as resisting the flow. Tunnelling between modes gives 8% of it, or 0.48 W/(m K), which is left out of the shares of the heat above. Our own correction for the longest sound waves, which phono3py's mesh samples poorly, gives 14% of the conductivity. In grains of 100 nm, whose walls scatter every phonon, it is 4.32 W/(m K), or 69% as much. That includes 0.47 W/(m K) of tunnelling, which was calculated again with the walls' scattering added to the modes' widths. Of the heat in those grains, tunnelling aside, half is carried below 78 cm⁻¹ and nine tenths below 246, and the lowest three branches carry 53%. With tunnelling, the conductivity within such a grain is 5.33 W/(m K) along a, 3.78 along b and 4.11 along c. Tunnelling isn't calculated again for the mean values without four-phonon scattering and with one isotope of each element, but is held at 0.48 W/(m K).", "By the fitted force constants, the lowest optical mode at Γ is 79 cm⁻¹, moving the atoms mostly along a, with 73% of its kinetic energy on W and 19% on O; and the lowest mode of the waves that double the cell, at q = (0, 0, 1/2), is 51 cm⁻¹, with 56% of its kinetic energy on W, 20% on Y and 18% on O. A mode can be low because its atoms are heavy, so these shares needn't show which atom is held most loosely.", "A separate calculation of its harmonic spectrum, by frozen waves, found no imaginary mode at its own wavevectors.", "The remaining notes are on the crystal's structure and ground state.", "A U works against bonds between atoms of Mo or W, and favours moments in their place. In this crystal, atoms of Mo or W have moments, and their polyhedra share edges or faces. Not all such neighbours really bond. But if these do, their moments, their couplings and the gap may be false, and a form with shorter bonds may be more stable. An oxide may also seem much more stable than it is: of 36 with such moments, the U lowered the energy above the hull in 28, and by over 100 meV per atom in 11."]}, "run_times": {"this_property": ["Drawing of randomly displaced supercells: 3 s on 4 vCPUs (AMD EPYC).", "r²SCAN+U single point, 73 runs (spin-polarised): from 20 s (72 atoms, 8 k-points) to 8.1 min (120 atoms, 10 k-points) on 16 vCPUs, summing to 2.9 h.", "r²SCAN+U single point, with its SCF unconverged (120 atoms, 2×2×2 k-mesh, spin-polarised): 14 min on 16 vCPUs (AMD EPYC).", "r²SCAN+U single point (120 atoms, 2×2×2 k-mesh, spin-polarised): 75 min on 32 vCPUs (Intel Xeon).", "PBEsol+U single point, 4 runs (24 atoms, spin-polarised): from 17 s to 33 s (both of those: 36 k-points) on 4 vCPUs (Intel Xeon), summing to 91 s.", "PBEsol+U single point (24 atoms, 144 k-points, spin-polarised): 10 s on 16 vCPUs (AMD EPYC).", "PBEsol+U search for the lowest filling of the orbitals, 2 runs (24 atoms, 12 k-points, spin-polarised, light settings): 19 s to 3.4 min each on 4 vCPUs (Intel Xeon).", "PBEsol+U relaxation (24 atoms, 72 k-points, spin-polarised, 8 steps): 34 s on 16 vCPUs (Intel Xeon).", "PBEsol+U single point with band energies, 3 runs (24 atoms, 144 k-points, spin-polarised): from 31 s (bands at 96 k-points) to 49 s (bands at 30 k-points) on 16 vCPUs, summing to 1.9 min.", "PBEsol+U DFPT permittivity and Born charges with their ground state (24 atoms, 90 k-points, further k-points of its own for the field's response, spin-polarised): 6.5 min on 16 vCPUs (Intel Xeon).", "phono3py and FourPhonon, phonon Boltzmann transport with three-phonon scattering and randomly sampled four-phonon processes, after a fit of force constants to given forces (24 atoms, 315 three-phonon q-points): 8.4 min on 16 vCPUs (AMD EPYC).", "Together these used 95 vCPU-hours."]}}